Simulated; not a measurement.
{"material": "amorphous SiO₂/largely crystalline HfO₂ with an oxide layer of 75% W and 25% Lu", "family": "dipole layers between amorphous silica and largely crystalline hafnia", "design": {"dopant": "Lu", "codopant": "W", "share": 75}, "added_cations_1e14_per_cm2": {"Lu": 1.81, "W": 5.44}, "method": "Learned potentials made this structure. NEP89 quenched the two films, and PET-MAD relaxed them, and then, with every mass set to 25 u, melted the middle of the stack at 5000 K, held it at 3200 K for 4.5 ps, cooled it to 1400 K in 9 ps and then to 100 K, and relaxed it. r²SCAN at 500 eV (PAW, Γ point, dipole correction) then relaxed it for up to 12 steps, towards 0.12 eV/Å. Atoms tagged 0 stayed where the potentials put them, and those tagged 2 moved as one body. The undoped stacks' and crystalline oxides' values were calculated beforehand in the DFT code, with the same PAW files. A threshold shift is the vacuum step of a blank, which is the same stack with a layer of HfO₂, less this stack's.", "check_against_measurements": "This method missed its check: for six elements, differences between mean shifts were 0.32 V off, where 0.25 was allowed and predicting no change gives 0.44. That supports a large change's direction, and not its size. The other quantities are unchecked. No measured shift was compared for Lu. No measured shift was compared for W.", "limits": "There is no silicon channel, gate metal or fixed charge, and the layer was put at the interface by hand. The potentials have no explicit long-range electrostatics. PET-MAD's energies favour large dipoles more than r²SCAN's do, so it probably exaggerates differences between layers. The slab's free faces can set its gap. The melt's height is fixed by an assumed volume for each oxide, which the added thickness mostly repeats.", "note": "This is one small glass. Its step scatters from glass to glass by 0.6 to 1.2 V, depending on the layer, so only the mean of many is a prediction. A state's shares are as the DFT code divides it among the atoms, and another division would give other shares.", "zero_of_the_shifts": "The blank only adds HfO₂ to HfO₂, which should shift nothing, yet its vacuum step lies 0.26 ± 0.05 V from that of the stack with no layer, for an unknown cause. So the zero of these shifts is unsure by about that much, and those from the blank were mostly more negative than the measured ones. This layer's mean shift is negative from the blank and positive from the stack with no layer, so the calculation doesn't show which way it moves a threshold.", "threshold_shift_of_all_cells_V": {"mean": -0.038, "standard_error": 0.074, "cells": 126, "mean_from_the_stack_with_no_layer": 0.243}, "r2SCAN": {"vacuum_step_hafnia_less_silica_eV": -0.3, "slab_gap_eV": 1.854, "highest_filled_state_shares": {"O": 0.95, "Si": 0.0, "Hf": 0.05, "W": 0.0, "Lu": 0.0}, "lowest_empty_state_shares": {"O": 0.39, "Si": 0.01, "Hf": 0.0, "W": 0.59, "Lu": 0.01}, "threshold_shift_V": -1.34, "largest_force_left_eV_per_angstrom": 0.093, "dopants": {"Lu": {"effective_coordination_number": 4.83, "oxygen_bond_angstrom": 2.178, "share_of_its_oxygens_on_Si": 0.36, "share_of_its_oxygens_on_Hf": 0.36}, "W": {"effective_coordination_number": 4.26, "oxygen_bond_angstrom": 1.81, "share_of_its_oxygens_on_Si": 0.2, "share_of_its_oxygens_on_Hf": 0.44}}, "Si_O_Si_bridges": 44, "oxygens_on_one_Si": 8, "O_O_bonds": 0}, "HSE06_on_that_structure": {"vacuum_step_hafnia_less_silica_eV": -0.347, "slab_gap_eV": 2.892}, "structure_from_the_learned_potentials": {"cell_angstrom": [10.5, 10.5, 30.0], "elements": "O O Si O Si O Si O O O O Si O Si O O Si O O O O O O Si O O O O Si O O O Si Si Si O O Si O O Si O Si O O Si Si O O Si O Si Si O Si Si O O O O O O O O O O O Si O O Si Si O O Hf Hf O O O Hf Hf O O O O Hf Hf O Hf O Hf Hf O O O O O O O Hf Hf O O O O O O O O O Hf Hf O O O Hf Hf O O Hf O Hf O O O O Hf O Hf Hf O Hf Hf O O O O O Hf O Hf O O O O W Lu O O Lu O W O O W O O O W O O O O O W O O O O O O O W", "tags": "00001100111011010101000000110000100001011011001110101111010001100100101011122122111212212221211121221111211112211212122221222111222112221212122111111111111111111111111111111", "positions_angstrom": [[2.664, 7.051, 7.305], [5.564, 3.476, 7.776], [6.219, 0.589, 6.806], [2.446, 10.055, 8.716], [4.885, 2.228, 11.187], [2.628, 7.355, 13.093], [6.163, 3.412, 6.276], [1.375, 8.033, 5.272], [8.713, 9.417, 12.045], [6.86, 6.893, 9.901], [5.712, 2.722, 12.486], [8.824, 4.387, 7.094], [5.096, 4.023, 15.203], [2.572, 2.088, 12.941], [7.292, 1.156, 7.918], [7.056, 9.485, 14.287], [5.41, 6.345, 5.782], [4.239, 7.306, 9.515], [6.736, 7.254, 5.473], [0.152, 9.929, 10.094], [0.376, 8.959, 7.523], [8.032, 5.595, 7.774], [9.531, 3.603, 8.334], [0.558, 3.048, 8.356], [3.46, 4.846, 8.354], [6.916, 9.828, 6.072], [3.555, 1.496, 11.768], [5.82, 1.276, 10.287], [0.179, 8.973, 5.925], [4.008, 6.889, 5.088], [3.392, 2.081, 8.376], [5.607, 4.732, 5.458], [0.83, 4.03, 11.225], [7.649, 8.38, 6.264], [3.836, 6.4, 8.232], [9.908, 4.815, 5.953], [5.872, 1.86, 5.809], [9.397, 10.434, 10.96], [5.21, 6.528, 7.381], [1.427, 7.811, 9.628], [10.217, 1.352, 13.291], [7.77, 8.082, 7.874], [5.651, 7.979, 10.008], [9.49, 6.812, 9.675], [9.162, 8.438, 5.626], [3.307, 0.58, 7.754], [8.088, 6.819, 8.835], [9.751, 1.299, 11.763], [9.988, 4.35, 12.036], [0.934, 4.253, 5.848], [1.253, 5.471, 10.564], [4.21, 3.451, 8.64], [6.814, 0.408, 9.371], [1.306, 0.983, 13.253], [1.082, 9.233, 8.95], [8.532, 9.39, 13.668], [0.987, 2.714, 5.226], [4.518, 3.476, 10.232], [1.383, 4.032, 7.377], [1.86, 5.415, 5.214], [4.829, 0.07, 7.502], [0.947, 3.015, 9.924], [8.271, 0.316, 9.948], [2.594, 0.757, 6.299], [7.766, 3.491, 6.294], [9.738, 7.371, 17.079], [0.278, 0.039, 5.418], [2.464, 6.873, 5.685], [5.266, 8.197, 11.592], [0.528, 1.597, 7.608], [0.433, 6.852, 10.45], [1.073, 1.298, 6.078], [10.481, 1.462, 19.2], [3.185, 2.095, 14.397], [3.128, 8.294, 17.702], [2.571, 8.682, 24.491], [1.1, 8.685, 23.098], [1.412, 8.97, 14.759], [9.071, 8.693, 22.89], [2.573, 1.68, 24.491], [8.887, 8.875, 20.748], [4.283, 10.016, 15.069], [9.825, 2.626, 14.163], [1.425, 10.434, 24.912], [2.495, 3.086, 20.757], [2.572, 5.178, 24.489], [10.488, 3.432, 23.376], [8.821, 10.145, 16.73], [7.825, 5.184, 24.475], [3.87, 6.931, 24.861], [5.235, 6.933, 23.385], [9.066, 1.691, 16.058], [3.869, 10.431, 24.866], [5.216, 3.502, 21.235], [9.222, 5.314, 18.56], [0.452, 1.434, 16.241], [9.072, 1.683, 22.893], [5.095, 7.012, 21.29], [1.104, 5.181, 23.092], [5.233, 10.432, 23.388], [2.521, 5.092, 20.91], [7.754, 0.2, 20.408], [4.536, 8.762, 19.116], [9.917, 7.117, 21.026], [3.817, 8.686, 22.905], [2.233, 10.081, 17.488], [9.438, 8.107, 14.117], [10.196, 3.39, 21.364], [0.616, 6.093, 14.567], [6.347, 8.684, 23.092], [5.236, 3.432, 23.385], [5.686, 5.241, 20.298], [6.46, 4.634, 18.245], [6.349, 1.681, 23.099], [2.344, 6.98, 21.562], [10.49, 6.933, 23.374], [3.528, 8.394, 20.914], [9.122, 6.936, 24.843], [6.679, 10.43, 24.91], [7.824, 8.684, 24.477], [9.075, 5.185, 22.89], [0.504, 6.936, 18.714], [1.425, 3.433, 24.912], [9.12, 10.435, 24.854], [3.821, 1.679, 22.905], [2.582, 0.086, 20.542], [1.105, 10.362, 19.26], [8.199, 3.389, 19.894], [7.827, 1.682, 24.481], [10.487, 10.435, 23.378], [3.869, 3.428, 24.861], [5.948, 10.268, 19.4], [9.211, 1.724, 20.654], [6.349, 5.184, 23.091], [6.68, 3.436, 24.906], [1.427, 6.93, 24.906], [1.874, 6.834, 17.346], [9.12, 3.434, 24.846], [9.288, 5.129, 20.713], [3.821, 5.179, 22.905], [3.864, 1.74, 20.78], [1.103, 1.684, 23.096], [6.681, 6.934, 24.905], [3.844, 5.516, 19.55], [8.046, 2.093, 17.788], [6.259, 3.401, 14.132], [9.495, 4.662, 14.045], [7.502, 5.948, 20.593], [4.686, 7.833, 16.528], [2.164, 0.54, 15.475], [1.943, 8.295, 19.433], [0.77, 7.643, 13.774], [5.385, 7.461, 14.234], [7.418, 4.731, 13.82], [5.663, 9.091, 15.663], [6.107, 10.046, 17.112], [10.254, 10.329, 21.208], [4.965, 1.4, 19.142], [4.425, 7.099, 12.828], [0.274, 7.482, 11.965], [4.7, 5.459, 12.459], [8.822, 3.909, 16.295], [6.115, 9.416, 9.439], [9.375, 0.231, 14.168], [8.443, 8.549, 17.414], [5.074, 10.299, 21.252], [7.529, 8.536, 19.047], [0.838, 5.327, 19.852], [7.286, 7.83, 16.287], [7.17, 2.1, 14.947], [1.894, 3.433, 12.323], [10.027, 8.931, 19.011], [8.076, 3.945, 18.034]]}, "structure_after_r2SCAN": {"cell_angstrom": [10.5, 10.5, 30.0], "elements": "O O Si O Si O Si O O O O Si O Si O O Si O O O O O O Si O O O O Si O O O Si Si Si O O Si O O Si O Si O O Si Si O O Si O Si Si O Si Si O O O O O O O O O O O Si O O Si Si O O Hf Hf O O O Hf Hf O O O O Hf Hf O Hf O Hf Hf O O O O O O O Hf Hf O O O O O O O O O Hf Hf O O O Hf Hf O O Hf O Hf O O O O Hf O Hf Hf O Hf Hf O O O O O Hf O Hf O O O O W Lu O O Lu O W O O W O O O W O O O O O W O O O O O O O W", "tags": "00001100111011010101000000110000100001011011001110101111010001100100101011122122111212212221211121221111211112211212122221222111222112221212122111111111111111111111111111111", "positions_angstrom": [[2.664, 7.051, 7.305], [5.564, 3.476, 7.776], [6.219, 0.589, 6.806], [2.446, 10.055, 8.716], [5.045, 2.263, 11.187], [2.878, 7.21, 13.089], [6.163, 3.412, 6.276], [1.375, 8.033, 5.272], [8.872, 9.308, 12.03], [6.892, 6.902, 9.9], [5.93, 2.724, 12.462], [8.824, 4.387, 7.094], [5.386, 3.803, 15.23], [2.736, 1.99, 12.903], [7.292, 1.156, 7.918], [7.359, 9.345, 14.304], [5.41, 6.345, 5.782], [4.267, 7.313, 9.507], [6.736, 7.254, 5.473], [0.219, 9.879, 10.086], [0.376, 8.959, 7.523], [8.032, 5.595, 7.774], [9.531, 3.603, 8.334], [0.558, 3.048, 8.356], [3.46, 4.846, 8.354], [6.916, 9.828, 6.072], [3.761, 1.456, 11.748], [5.951, 1.322, 10.261], [0.179, 8.973, 5.925], [4.008, 6.889, 5.088], [3.392, 2.081, 8.376], [5.607, 4.732, 5.458], [0.931, 3.962, 11.236], [7.649, 8.38, 6.264], [3.836, 6.4, 8.232], [9.908, 4.815, 5.953], [5.872, 1.86, 5.809], [9.474, 10.376, 10.955], [5.21, 6.528, 7.381], [1.466, 7.745, 9.562], [10.457, 1.218, 13.249], [7.77, 8.082, 7.874], [5.682, 7.987, 9.998], [9.526, 6.792, 9.686], [9.162, 8.438, 5.626], [3.307, 0.58, 7.754], [8.12, 6.817, 8.84], [9.84, 1.225, 11.77], [10.143, 4.281, 12.119], [0.934, 4.253, 5.848], [1.295, 5.394, 10.51], [4.21, 3.451, 8.64], [6.881, 0.393, 9.368], [1.526, 0.833, 13.11], [1.116, 9.187, 8.937], [8.81, 9.244, 13.654], [0.987, 2.714, 5.226], [4.582, 3.476, 10.222], [1.383, 4.032, 7.377], [1.86, 5.415, 5.214], [4.829, 0.07, 7.502], [0.965, 2.963, 9.914], [8.336, 0.225, 9.94], [2.594, 0.757, 6.299], [7.766, 3.491, 6.294], [10.244, 7.122, 17.11], [0.278, 0.039, 5.418], [2.464, 6.873, 5.685], [5.35, 8.209, 11.591], [0.528, 1.597, 7.608], [0.502, 6.793, 10.433], [1.073, 1.298, 6.078], [11.11, 1.242, 19.246], [3.356, 1.979, 14.354], [3.671, 8.128, 17.769], [3.268, 8.444, 24.531], [1.797, 8.447, 23.138], [1.67, 8.872, 14.719], [9.768, 8.455, 22.93], [3.27, 1.442, 24.53], [9.512, 8.642, 20.778], [4.64, 9.812, 15.204], [10.148, 2.471, 14.171], [2.122, 10.196, 24.952], [3.141, 2.859, 20.837], [3.269, 4.94, 24.528], [11.185, 3.194, 23.415], [9.304, 9.922, 16.741], [8.522, 4.946, 24.515], [4.567, 6.693, 24.901], [5.932, 6.695, 23.425], [9.444, 1.457, 16.047], [4.565, 10.193, 24.906], [5.888, 3.255, 21.282], [9.855, 5.043, 18.582], [0.816, 1.241, 16.216], [9.768, 1.445, 22.933], [5.772, 6.804, 21.335], [1.8, 4.943, 23.132], [5.929, 10.194, 23.428], [3.153, 4.862, 20.955], [8.407, -0.038, 20.45], [5.125, 8.57, 19.152], [10.558, 6.89, 21.008], [4.514, 8.448, 22.945], [2.727, 9.889, 17.529], [9.701, 7.961, 14.097], [10.861, 3.151, 21.398], [0.919, 5.983, 14.569], [7.044, 8.446, 23.132], [5.933, 3.194, 23.425], [6.33, 5.021, 20.386], [7.049, 4.432, 18.339], [7.046, 1.443, 23.138], [3.003, 6.743, 21.637], [11.187, 6.695, 23.414], [4.172, 8.155, 20.965], [9.819, 6.698, 24.883], [7.376, 10.192, 24.95], [8.521, 8.446, 24.517], [9.772, 4.947, 22.93], [1.07, 6.716, 18.744], [2.122, 3.195, 24.952], [9.817, 10.197, 24.894], [4.518, 1.441, 22.944], [3.223, -0.137, 20.598], [1.695, 10.127, 19.369], [8.836, 3.136, 19.939], [8.523, 1.444, 24.521], [11.184, 10.197, 23.418], [4.566, 3.19, 24.901], [6.567, 10.053, 19.45], [9.861, 1.49, 20.71], [7.046, 4.946, 23.131], [7.377, 3.198, 24.946], [2.124, 6.692, 24.946], [2.422, 6.683, 17.361], [9.816, 3.196, 24.886], [9.954, 4.883, 20.755], [4.518, 4.941, 22.945], [4.508, 1.52, 20.835], [1.8, 1.446, 23.136], [7.378, 6.696, 24.945], [4.493, 5.306, 19.624], [8.573, 1.867, 17.826], [6.566, 3.243, 14.147], [9.782, 4.519, 14.192], [8.166, 5.699, 20.628], [5.219, 7.588, 16.605], [2.538, 0.348, 15.504], [2.535, 8.062, 19.502], [1.038, 7.526, 13.756], [5.692, 7.333, 14.215], [7.702, 4.606, 13.915], [6.079, 8.905, 15.723], [6.578, 9.868, 17.136], [10.908, 10.079, 21.24], [5.597, 1.183, 19.186], [4.683, 7.014, 12.834], [0.497, 7.428, 11.948], [5.011, 5.416, 12.354], [9.255, 3.72, 16.314], [6.126, 9.427, 9.423], [9.666, 0.073, 14.137], [8.958, 8.311, 17.413], [5.739, 10.074, 21.294], [8.1, 8.313, 19.064], [1.484, 5.118, 19.88], [7.771, 7.654, 16.28], [7.498, 1.934, 14.926], [2.045, 3.337, 12.275], [10.607, 8.707, 19.024], [8.646, 3.718, 18.103]]}, "run_times": ["melt and quench of 2 cells with the learned potential PET-MAD, 64 runs (173 atoms): 2,756 to 6,761 s each on 4 vCPUs (AMD EPYC, Intel Xeon).", "r²SCAN relaxation, 127 runs (173 atoms): 136 to 1,190 s each on 16 vCPUs (AMD EPYC, Intel Xeon).", "HSE06 single point, 4 runs (173 atoms): 491 to 932 s each on 16 vCPUs (AMD EPYC, Intel Xeon)."]}